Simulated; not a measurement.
{"formula": "K2AuCl4", "space_group": "P4/mmm", "property": "refractive index and optical absorption", "method": {"name": "r²SCAN+rVV10 by independent particles, moved to HSE06's gap, without excitons, local fields, phonons or spin–orbit coupling", "program": "dft", "known_error": "We have no test on magnets, and in our tests on 54 other crystals with direct gaps over 1.2 eV, it missed the refractive index measured below the gap by 3% on average."}, "notes": ["The onsets share the error of HSE06's gap. We have no test on such magnets, and in our tests on 44 magnetic insulators of 3d metals HSE06 missed the measured gap by 0.7 eV on average.", "The remaining notes are on the crystal's structure and ground state.", "Without a U, the gap in r²SCAN+rVV10 of a compound with moments on an open d shell can be several times too narrow.", "r²SCAN+rVV10 can choose the wrong magnetic order, or give one to a crystal that really has none."], "caution": "Some of these results are doubtful; see the notes after them.", "structure": {"cell": {"a": 7.154, "c": 3.945}, "sites": [["K", "2e", 0, 0.5, 0.5], ["Au", "1a", 0, 0, 0], ["Cl", "4j", 0.2405, 0.2405, 0]], "relaxed_in": "r²SCAN+rVV10", "starting_structure": "a calculated one from the Alexandria database"}, "values": {"refractive_index_at_long_wavelengths": 1.92, "electronic_permittivity": 3.71, "refractive_index_at_589_nm": 0.72, "refractive_index_at_589_nm_by_polarisation": {"across c": 0.28, "along c": 1.61}, "birefringence_at_long_wavelengths": 0.447, "birefringence_at_589_nm": 1.325, "abbe_number": null, "onset_of_direct_absorption_at_1_per_μm_eV": 1.79, "onset_above_band_gap_eV": 0.05, "onset_of_direct_absorption_at_10_per_μm_eV": 1.79, "direct_absorption_at_589_nm_per_μm": 1.7, "efficiency_of_an_ideal_solar_cell_0.5_μm_thick_by_direct_absorption_percent": 10.4}, "ground_state": {"method": "r²SCAN+rVV10", "program": "dft", "energy_above_hull_meV_per_atom": 29, "magnetic_order": "antiferromagnetic"}, "notes_on_the_results": {"notes": ["Every transition is moved up by 0.96 eV, which makes the least direct gap 1.79 eV, as in HSE06. The band gap in HSE06 is 1.74 eV, and without phonons nothing is absorbed between the two.", "The transition across r²SCAN+rVV10's least direct gap is weak: its Kane energy 2|p|²/m is 0.30 eV, as a mean over polarisations (0.45 across c and 0.01 along c). No transition at that point up to 3.0 eV higher has a mean Kane energy of 1 eV. But absorption is strong just above that gap, so the transition across the least direct gap doesn't describe the edge.", "Up to 9 eV, the mean ε₂, smoothed by 0.1 eV, has 5 peaks, of which the lowest in energy and the most prominent are 6.7 at 1.8 eV, 2.2 at 4.1 eV, 3.6 at 5.3 eV and 2.8 at 8.2 eV.", "Light of 589 nm lies above the direct gap, so the index there is the real part of a complex one, which we haven't tested and which can change fast with the wavelength. The mean index rises by 0.2558 from 656 to 486 nm, for an Abbe number of -0.8, which doesn't count, since the crystal absorbs at or near those wavelengths.", "The mean indices, the absorption, its onsets and the efficiency are from n and k averaged over the three principal polarisations, whose permittivities are the eigenvalues of the complex tensor. The electronic permittivity is the mean of those eigenvalues in the static limit, and so needn't be the mean index squared. At 589 nm the three polarisations have indices of 0.28, 0.28 and 1.61, and coefficients 4πk/λ of 2.6, 2.6 and 0.04 per μm. Where the polarisations differ much, a real film or powder can be far from their mean, depending on its grains' size and orientation. Strong transitions at lower photon energies push at least one polarisation's ε₁ near or below zero there. Local fields and those transitions' lifetimes would move and weaken that resonance, so the values at this wavelength are only rough.", "Sunlight (AM1.5G) offers 21.3 mA/cm² above the band gap of 1.74 eV, of which a film 500 nm thick on a mirror, with no reflection at its front, absorbs 8.0. With only the radiative loss of a perfect absorber with that gap, a film's efficiency would be 10.4%. That is as uncertain as the absorption near the edge.", "The shift exceeds the gap that it corrects, so the strength of the absorption near the edge is uncertain. Where that absorption is strong, the index is uncertain too, even at long wavelengths. In a magnet one shift for all transitions is crude, and those within an ion's own shell, which colour many such crystals, are missing. If p, d or f levels of Au form a band edge, spin–orbit coupling mixes them, which can brighten a weak or forbidden transition, though not one that parity forbids."]}, "run_times": {"this_property": ["HSE06 single point with band energies (14 atoms, 3×3×3 k-mesh, bands at 7 k-points, spin-polarised): 29 s on 16 vCPUs (AMD EPYC).", "r²SCAN+rVV10 single point with independent-particle optics (14 atoms, 96 k-points, 48-point k-mesh for the optics, 137 bands, k·p interpolation between the k-points, spin-polarised): 17 s on 16 vCPUs (AMD EPYC).", "r²SCAN+rVV10 single point with independent-particle optics (14 atoms, 96 k-points, 1 k-point for the optics, 23 empty bands, spin-polarised): 19 s on 16 vCPUs (AMD EPYC).", "Together these used 17 vCPU-minutes."]}}